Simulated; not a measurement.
{"subject": "A step of wet etching: the Si–Ge bond of SiF₃–GeH₃, attacked in water by HO₂⁻, as an oxidant, with 3 further water molecules", "context": "The cluster is a free molecule that stands for one site of SiGe, with no lattice to hold it. The etchant is met in the SC-1 clean. Clusters and etchants are crossed systematically, so this needn't be a workable etch, and one step's rate isn't a film's etch rate.", "cluster_smiles": "F[Si:1](F)(F)[GeH3:2]", "etchant_smiles": "[O-:3][OH:4]", "numbered_atoms": "1 is the centre, 2 leaves it, and 3 or an atom like it attacks, and parts from 4. Protons on N, O, S and halogens are free to move, so the names are of the starting forms.", "total_charge": -1, "method": {"search": "A learned potential (OrbMol-v2), with a correction for the solvent that we fitted to DFT, searched at random for the complexes, intermediates and saddles, with protons passing directly or by way of the other molecules. It kept only paths on which the named etchant breaks the named bond, though a water may bind the centre too, and which leave the cluster's other bonds whole. So an attack by another of the molecules, on another bond or on a capping group may be faster. Most of that search ran on a quicker network that we taught to copy the potential, which then refined the lowest. All structures are closed shells, so no path by way of radicals, or of the solid's own electrons and holes, was searched.", "structures_and_vibrations": "B3LYP-D4 in PySCF, in a C-PCM continuum of water with SMD's radii (but at least 2 Å for metals), then converged the lowest candidates, followed each saddle downhill to both its ends by relaxations in short steps, and gave the vibrations, by differences of its forces. Its basis is def2-SVP on H to F, and def2-TZVP on heavier atoms without the main groups' f functions, with diffuse functions on N, chalcogens and halogens. Every structure, vibration and energy here is from DFT or beyond. ", "energies": "Final energies are single points by PySCF, in the def2-TZVPD basis with density fitting, in SMD's continuum of water at 25 °C, with SMD18's radii for Br and I and at least 2 Å for each metal. Elements past Kr have def2's scalar-relativistic core potentials, and there is no other relativity, no spin–orbit coupling and no counterpoise correction. The second continuum is C-PCM, with 1.2 times the van der Waals radii (1.32 Å for H, and at least 2.4 Å for metals) and no surface tensions. The values in a vacuum are on the same structures. There most ions with two or more negative charges don't bind their last electrons, which only the basis holds in. CCSD(T) is a composite estimate of its basis limit in a vacuum, with ωB97M-V's solvation energy added: Hartree–Fock in quadruple zeta, MP2's correlation extrapolated from triple and quadruple zeta (both by PySCF), and Psi4's DLPNO-CCSD(T) less its local MP2 in triple zeta, with its normal cut-offs, but for a tight one on pairs and looser ones on triples. The bases are jun-cc-pV(n+d)Z for H, B to F and Al to Cl, cc-pwCVnZ for the d block, and aug-cc-pwCVnZ less its highest diffuse shell for the heavier p block, with core potentials from Cu on. The d block's outer cores and the heavier p block's d shells are correlated, and other cores are frozen. On 14 small reactions of ours, the local approximation was 0.014 eV (0.6% of their mean size) from canonical CCSD(T) on average, and at most 0.04 eV (3%), and bound every complex a little too weakly.", "charges_and_bond_orders": "Charges, Wiberg's bond orders (both in intrinsic atomic orbitals) and frontier levels are ωB97M-V's in SMD. Atoms are numbered by their lines in that point's own structure, and angles are in degrees.", "free_energies": "A free energy adds to each method's energy the zero-point and thermal terms of a rigid rotor and harmonic oscillator, with Grimme's free-rotor entropy for soft modes, at 1 mol/L. Each state is the lowest arrangement that was found for it, with no symmetry number or entropy of conformers, so values are for one bond. Changes of conformer and of hydrogen bonds, the moves of protons away from an intermediate's centre or within the reactants' and products' complexes, and a metal's uptake of water are all taken to be fast.", "barriers_and_rates": "The barrier is the largest rise in free energy along the path, from the separate reactants, their complex, or any intermediate that is reached before that rise's top. B3LYP-D4, with estimated thermal terms, judges which minima off the path are so reached. But where such a minimum seemed deep enough to raise the barrier, and its way in lay within about 30 kJ/mol of that top, ωB97M-V at 25 °C settles it for all methods. Every method's barrier is along the path that is lowest by ωB97M-V, which needn't be its own lowest. Rates are Eyring's, with no tunnelling or recrossing. The continuum is that of pure water at 25 °C at every temperature, which is a rough stand-in for a hot or concentrated bath, and its own entropy is counted in the energy. Bringing molecules together costs a gas's entropy here, so a barrier from the separate reactants probably grows too fast with temperature, by roughly 15 kJ/mol in 100 K, and these rates give no reliable activation energy."}, "known_errors": "These calculations missed their check against measurements, in every method. On 31 measured rates of molecules in water, ωB97M-V's barriers are 13 kJ/mol (17%) off on average, which is over a hundredfold in rate. It orders 49 of 53 clearly different pairs of molecules' rates rightly, but its differences are about as far off as the measured ones are large. Against 19 etch rates of Si, Ge and their compounds, each taken as one site's barrier, it's 27 kJ/mol (30%) off, and orders only 16 of 21 clear pairs rightly, so it doesn't predict selectivities. Its 22 activation energies are 30 kJ/mol (51%) too low on average. No molecule tested an oxidation, fluoride's attack on Si, or any bond of Si or Ge but Si–O, and nothing tested HfO₂, ZrO₂, a low-k film or any III–V compound but AlN. For bonds of Ge, ωB97M-V rightly makes SiGe slower than Si in TMAH, but with a barrier 40 kJ/mol (46%) too high. That of Ge in H₂O₂ is 57 (83%) too high, which wrongly makes it slower than Si there, though it really etches far faster. In our oxidations by peroxides, ωB97M-V is on average 14 kJ/mol (about 12% of the barrier) above CCSD(T) at 100 highest saddles whose O–O is over 1.7 Å, by up to 49, but on average level with it at 292 shorter ones. So a barrier with a long O–O is probably too high, and its choice between two mechanisms with unlike O–O lengths is unreliable. The products' complex is the lowest oxidised form that was found, which may lie further steps beyond the last saddle. In our own tests, three new searches in place of the one, with an earlier and less thorough way of following them up, moved 102 barriers by 4 kJ/mol (6%) on average, 13 of them by over 10, and by at most 26. Converging and vibrating the structures again in a triple-zeta basis on every atom moved 21 smaller cases' barriers by 1.2 kJ/mol (1.4%) on average, and by at most 4. The forces leave out the grid's response. Adding it, on a finer grid, moved 34 structures' free energies by 0.3 kJ/mol on average (0.4% of a typical barrier), and by at most 3.", "separate_reactants": {"about": "The zero of every level is the cluster alone at 1 mol/L, and the etchant together with its waters at 1 mol/L, each in the continuum. The etchant's waters are arranged as in a further search, for forms with fewer hydrogen bonds, whose softer vibrations lower the free energy. ", "cluster": {"centre": "Si2", "centre's_charge": 1.71, "centre's_neighbours": [{"atoms": "Si2–Ge5", "group": "GeH₃, which leaves", "length_ang": 2.375, "bond_order": 0.94, "charge": 0.2}, {"atoms": "Si2–F1", "group": "F", "length_ang": 1.605, "bond_order": 0.64, "charge": -0.58, "hydrogen_bonds_accepted": 0, "angle_from_the_leaving_atom": 114}, {"atoms": "Si2–F3", "group": "F", "length_ang": 1.605, "bond_order": 0.64, "charge": -0.58, "hydrogen_bonds_accepted": 0, "angle_from_the_leaving_atom": 114}, {"atoms": "Si2–F4", "group": "F", "length_ang": 1.605, "bond_order": 0.64, "charge": -0.58, "hydrogen_bonds_accepted": 0, "angle_from_the_leaving_atom": 114}], "highest_filled_eV": -11.028, "lowest_empty_eV": 0.856}, "etchant_with_its_waters": {"molecules": "HO₂⁻ + 3 H₂O", "highest_filled_eV": -8.871, "imaginary_modes_counted_as_real_per_cm": ["54i"]}}, "mechanism": "oxidation in several steps", "lowest_path_found": [{"point": "the reactants' complex", "molecules": "GeSiH₃F₃ + HO₂⁻ + 3 H₂O", "free_energy_at_25_C_kJ_per_mol": {"ωB97M-V": 32.0, "PBE0-D3(BJ)": 37.0, "r²SCAN-D4": 30.7, "LC-ωPBE-D3(BJ)": 37.9, "ωB97M-V in C-PCM": 29.9}, "energy_without_thermal_terms_by_ωB97M-V_kJ_per_mol": -26.8, "centre": "Si2", "centre's_charge": 1.67, "centre's_neighbours": [{"atoms": "Si2–Ge5", "group": "GeH₃, which leaves", "length_ang": 2.375, "bond_order": 0.93, "charge": 0.2}, {"atoms": "Si2–F1", "group": "F", "length_ang": 1.629, "bond_order": 0.6, "charge": -0.6, "hydrogen_bonds_accepted": 0, "angle_from_the_leaving_atom": 106}, {"atoms": "Si2–F3", "group": "F", "length_ang": 1.607, "bond_order": 0.64, "charge": -0.57, "hydrogen_bonds_accepted": 0, "angle_from_the_leaving_atom": 119}, {"atoms": "Si2–F4", "group": "F", "length_ang": 1.612, "bond_order": 0.63, "charge": -0.57, "hydrogen_bonds_accepted": 0, "angle_from_the_leaving_atom": 120}]}, {"point": "held point 1", "what": "No lower saddle was found for this part, in which Si2–O6 forms. In its place this is the structure relaxed with Si2–O6 held apart, from which DFT falls to the bonded side when it's let go.", "force_left_on_that_bond_eV_per_ang": 0.09, "free_energy_at_25_C_kJ_per_mol": {"ωB97M-V": 32.3, "PBE0-D3(BJ)": 35.6, "r²SCAN-D4": 30.4, "LC-ωPBE-D3(BJ)": 36.2, "ωB97M-V in C-PCM": 37.8}, "energy_without_thermal_terms_by_ωB97M-V_kJ_per_mol": -25.8, "centre": "Si2", "centre's_charge": 1.69, "centre's_neighbours": [{"atoms": "Si2–Ge5", "group": "GeH₃, which leaves", "length_ang": 2.375, "bond_order": 0.94, "charge": 0.2}, {"atoms": "Si2–F1", "group": "F", "length_ang": 1.608, "bond_order": 0.64, "charge": -0.57, "hydrogen_bonds_accepted": 0, "angle_from_the_leaving_atom": 117}, {"atoms": "Si2–F3", "group": "F", "length_ang": 1.608, "bond_order": 0.64, "charge": -0.58, "hydrogen_bonds_accepted": 0, "angle_from_the_leaving_atom": 112}, {"atoms": "Si2–F4", "group": "F", "length_ang": 1.606, "bond_order": 0.64, "charge": -0.57, "hydrogen_bonds_accepted": 0, "angle_from_the_leaving_atom": 115}, {"atoms": "Si2–O6", "group": "O(O)", "length_ang": 3.367, "bond_order": 0, "charge": -0.55, "hydrogen_bonds_accepted": 3, "angle_from_the_leaving_atom": 75}], "other_imaginary_modes_counted_as_real_per_cm": ["44i"]}, {"point": "intermediate 1", "what": "an adduct", "molecules": "GeSiH₄O₂F₃⁻ + 3 H₂O", "free_energy_at_25_C_kJ_per_mol": {"ωB97M-V": -40.9, "PBE0-D3(BJ)": -36.8, "r²SCAN-D4": -46.1, "LC-ωPBE-D3(BJ)": -32.9, "ωB97M-V in C-PCM": -52.7}, "energy_without_thermal_terms_by_ωB97M-V_kJ_per_mol": -118.8, "centre": "Si2", "centre's_charge": 1.68, "centre's_neighbours": [{"atoms": "Si2–Ge5", "group": "GeH₃, which leaves", "length_ang": 2.409, "bond_order": 0.84, "charge": 0.11}, {"atoms": "Si2–F1", "group": "F", "length_ang": 1.643, "bond_order": 0.59, "charge": -0.6, "hydrogen_bonds_accepted": 0, "angle_from_the_leaving_atom": 124}, {"atoms": "Si2–F3", "group": "F", "length_ang": 1.653, "bond_order": 0.58, "charge": -0.6, "hydrogen_bonds_accepted": 1, "angle_from_the_leaving_atom": 127}, {"atoms": "Si2–F4", "group": "F", "length_ang": 1.708, "bond_order": 0.5, "charge": -0.65, "hydrogen_bonds_accepted": 0, "angle_from_the_leaving_atom": 88}, {"atoms": "Si2–O7", "group": "O(O)", "length_ang": 1.769, "bond_order": 0.56, "charge": -0.56, "hydrogen_bonds_accepted": 1, "angle_from_the_leaving_atom": 87}]}, {"point": "saddle 1", "what": "Between the two ends of its descents, Ge5–O7 forms, Si2–Ge5 breaks, O6–O7 breaks and H17 moves from O9 to O6.", "unstable_mode_per_cm": "458i", "that_mode_mostly_changes": ["O6–O7", "Ge5–O7"], "free_energy_at_25_C_kJ_per_mol": {"ωB97M-V": 2.5, "PBE0-D3(BJ)": -10.6, "r²SCAN-D4": -48.7, "LC-ωPBE-D3(BJ)": 29.7, "ωB97M-V in C-PCM": -9.9}, "energy_without_thermal_terms_by_ωB97M-V_kJ_per_mol": -70.2, "centre": "Si2", "centre's_charge": 1.82, "centre's_neighbours": [{"atoms": "Si2–Ge5", "group": "GeH₃(O), which leaves", "length_ang": 2.537, "bond_order": 0.57, "charge": 0.13}, {"atoms": "Si2–F1", "group": "F", "length_ang": 1.638, "bond_order": 0.57, "charge": -0.6, "hydrogen_bonds_accepted": 0, "angle_from_the_leaving_atom": 92}, {"atoms": "Si2–F3", "group": "F", "length_ang": 1.638, "bond_order": 0.58, "charge": -0.6, "hydrogen_bonds_accepted": 0, "angle_from_the_leaving_atom": 93}, {"atoms": "Si2–F4", "group": "F", "length_ang": 1.647, "bond_order": 0.57, "charge": -0.61, "hydrogen_bonds_accepted": 0, "angle_from_the_leaving_atom": 169}, {"atoms": "Si2–O7", "group": "O(Ge)(O)", "length_ang": 1.663, "bond_order": 0.73, "charge": -0.61, "hydrogen_bonds_accepted": 0, "angle_from_the_leaving_atom": 71}], "other_changing_bonds": [{"atoms": "Ge5–O7", "length_ang": 2.534, "bond_order": 0.2}, {"atoms": "O6–O7", "length_ang": 1.683, "bond_order": 0.73}]}, {"point": "the products' complex", "molecules": "GeSiH₄O₂F₃⁻ + 3 H₂O", "free_energy_at_25_C_kJ_per_mol": {"ωB97M-V": -515.1, "PBE0-D3(BJ)": -490.7, "r²SCAN-D4": -506.0, "LC-ωPBE-D3(BJ)": -508.0, "ωB97M-V in C-PCM": -521.3}, "energy_without_thermal_terms_by_ωB97M-V_kJ_per_mol": -599.1, "centre": "Si2", "centre's_charge": 1.98, "centre's_neighbours": [{"atoms": "Si2–Ge5", "group": "GeH₃(O), which leaves", "length_ang": 3.138, "bond_order": 0, "charge": 0.82}, {"atoms": "Si2–F1", "group": "F", "length_ang": 1.647, "bond_order": 0.59, "charge": -0.61, "hydrogen_bonds_accepted": 0}, {"atoms": "Si2–F3", "group": "F", "length_ang": 1.728, "bond_order": 0.48, "charge": -0.65, "hydrogen_bonds_accepted": 0}, {"atoms": "Si2–F4", "group": "F", "length_ang": 1.697, "bond_order": 0.5, "charge": -0.65, "hydrogen_bonds_accepted": 0}, {"atoms": "Si2–O7", "group": "O(Ge)", "length_ang": 1.658, "bond_order": 0.7, "charge": -0.96, "hydrogen_bonds_accepted": 1}, {"atoms": "Si2–O10", "group": "OH", "length_ang": 1.679, "bond_order": 0.68, "charge": -0.9, "hydrogen_bonds_accepted": 1}]}], "barrier": {"at_25_C_kJ_per_mol": {"ωB97M-V": 43.4, "PBE0-D3(BJ)": 37.0, "r²SCAN-D4": 30.7, "LC-ωPBE-D3(BJ)": 62.6, "ωB97M-V in C-PCM": 42.8}, "range_over_the_methods_kJ_per_mol": 31.9, "that_range_as_percent_of_ωB97M-V's_barrier": 74, "by_ωB97M-V_it_runs": "from intermediate 1 to saddle 1", "its_parts_by_ωB97M-V_kJ_per_mol": {"energy_in_a_vacuum": 29.0, "the_continuum": 19.6, "zero_point_energy": -5.7, "thermal_enthalpy": -0.1, "minus_T_times_entropy": 0.6}, "the_same_rise_by_the_structures'_B3LYP-D4_kJ_per_mol": 23.8}, "rates": [{"celsius": 25, "barrier_by_ωB97M-V_kJ_per_mol": 43.4, "log10_of_the_rate_per_second_with_1_mol_per_L_of_etchant": {"ωB97M-V": 5.2, "PBE0-D3(BJ)": 6.3, "r²SCAN-D4": 7.4, "LC-ωPBE-D3(BJ)": 1.8, "ωB97M-V in C-PCM": 5.3}}, {"celsius": 80, "barrier_by_ωB97M-V_kJ_per_mol": 43.5, "log10_of_the_rate_per_second_with_1_mol_per_L_of_etchant": {"ωB97M-V": 6.4, "PBE0-D3(BJ)": 6.0, "r²SCAN-D4": 6.9, "LC-ωPBE-D3(BJ)": 3.6, "ωB97M-V in C-PCM": 5.8}}], "another_path": {"mechanism": "oxidation in several steps", "points": ["the reactants' complex", "held point 1", "intermediate 1", {"point": "saddle 2", "what": "Between the two ends of its descents, Si2–O9 forms.", "unstable_mode_per_cm": "48i", "that_mode_mostly_changes": ["Si2–O9"], "free_energy_at_25_C_kJ_per_mol": {"ωB97M-V": -23.7, "PBE0-D3(BJ)": -14.7, "r²SCAN-D4": -28.0, "LC-ωPBE-D3(BJ)": -13.2, "ωB97M-V in C-PCM": -35.7}, "energy_without_thermal_terms_by_ωB97M-V_kJ_per_mol": -100.3, "centre": "Si2", "centre's_charge": 1.68, "centre's_neighbours": [{"atoms": "Si2–Ge5", "group": "GeH₃, which leaves", "length_ang": 2.422, "bond_order": 0.82, "charge": 0.1}, {"atoms": "Si2–F1", "group": "F", "length_ang": 1.69, "bond_order": 0.51, "charge": -0.63, "hydrogen_bonds_accepted": 0, "angle_from_the_leaving_atom": 89}, {"atoms": "Si2–F3", "group": "F", "length_ang": 1.651, "bond_order": 0.57, "charge": -0.62, "hydrogen_bonds_accepted": 0, "angle_from_the_leaving_atom": 105}, {"atoms": "Si2–F4", "group": "F", "length_ang": 1.668, "bond_order": 0.55, "charge": -0.61, "hydrogen_bonds_accepted": 0, "angle_from_the_leaving_atom": 156}, {"atoms": "Si2–O6", "group": "O(O)", "length_ang": 1.767, "bond_order": 0.57, "charge": -0.54, "hydrogen_bonds_accepted": 1, "angle_from_the_leaving_atom": 86}, {"atoms": "Si2–O9", "group": "OH₂", "length_ang": 2.769, "bond_order": 0.09, "charge": -0.8, "hydrogen_bonds_accepted": 0, "angle_from_the_leaving_atom": 82}]}, {"point": "intermediate 2", "what": "an adduct", "molecules": "GeSiH₆O₃F₃⁻ + 2 H₂O", "free_energy_at_25_C_kJ_per_mol": {"ωB97M-V": -26.1, "PBE0-D3(BJ)": -17.8, "r²SCAN-D4": -32.2, "LC-ωPBE-D3(BJ)": -17.3, "ωB97M-V in C-PCM": -37.7}, "energy_without_thermal_terms_by_ωB97M-V_kJ_per_mol": -107.6, "centre": "Si2", "centre's_charge": 1.67, "centre's_neighbours": [{"atoms": "Si2–Ge5", "group": "GeH₃, which leaves", "length_ang": 2.446, "bond_order": 0.77, "charge": 0.05}, {"atoms": "Si2–F1", "group": "F", "length_ang": 1.698, "bond_order": 0.5, "charge": -0.64, "hydrogen_bonds_accepted": 0, "angle_from_the_leaving_atom": 92}, {"atoms": "Si2–F3", "group": "F", "length_ang": 1.695, "bond_order": 0.51, "charge": -0.64, "hydrogen_bonds_accepted": 0, "angle_from_the_leaving_atom": 93}, {"atoms": "Si2–F4", "group": "F", "length_ang": 1.701, "bond_order": 0.5, "charge": -0.61, "hydrogen_bonds_accepted": 1, "angle_from_the_leaving_atom": 175}, {"atoms": "Si2–O6", "group": "O(O)", "length_ang": 1.783, "bond_order": 0.54, "charge": -0.54, "hydrogen_bonds_accepted": 1, "angle_from_the_leaving_atom": 86}, {"atoms": "Si2–O9", "group": "OH₂", "length_ang": 2.019, "bond_order": 0.33, "charge": -0.71, "hydrogen_bonds_accepted": 0, "angle_from_the_leaving_atom": 92}]}, {"point": "saddle 3", "what": "Between the two ends of its descents, Ge5–O6 forms, Si2–Ge5 breaks, O6–O7 breaks, H15 moves from O8 to O7, H18 moves from O9 to O10 and H20 moves from O10 to O8.", "unstable_mode_per_cm": "481i", "that_mode_mostly_changes": ["O6–O7", "Ge5–O6"], "free_energy_at_25_C_kJ_per_mol": {"ωB97M-V": 12.1, "PBE0-D3(BJ)": 3.7, "r²SCAN-D4": -35.8, "LC-ωPBE-D3(BJ)": 38.6, "ωB97M-V in C-PCM": 0.0}, "energy_without_thermal_terms_by_ωB97M-V_kJ_per_mol": -67.9, "centre": "Si2", "centre's_charge": 1.77, "centre's_neighbours": [{"atoms": "Si2–Ge5", "group": "GeH₃(O), which leaves", "length_ang": 2.533, "bond_order": 0.57, "charge": 0.13}, {"atoms": "Si2–F1", "group": "F", "length_ang": 1.69, "bond_order": 0.52, "charge": -0.64, "hydrogen_bonds_accepted": 0, "angle_from_the_leaving_atom": 92}, {"atoms": "Si2–F3", "group": "F", "length_ang": 1.67, "bond_order": 0.53, "charge": -0.61, "hydrogen_bonds_accepted": 1, "angle_from_the_leaving_atom": 168}, {"atoms": "Si2–F4", "group": "F", "length_ang": 1.676, "bond_order": 0.52, "charge": -0.63, "hydrogen_bonds_accepted": 0, "angle_from_the_leaving_atom": 95}, {"atoms": "Si2–O6", "group": "O(Ge)(O)", "length_ang": 1.71, "bond_order": 0.63, "charge": -0.6, "hydrogen_bonds_accepted": 0, "angle_from_the_leaving_atom": 70}, {"atoms": "Si2–O9", "group": "OH₂", "length_ang": 2.003, "bond_order": 0.33, "charge": -0.71, "hydrogen_bonds_accepted": 0, "angle_from_the_leaving_atom": 90}], "other_changing_bonds": [{"atoms": "Ge5–O6", "length_ang": 2.529, "bond_order": 0.21}, {"atoms": "O6–O7", "length_ang": 1.696, "bond_order": 0.72}]}, "the products' complex"], "barrier_at_25_C_kJ_per_mol": {"ωB97M-V": 62.0, "PBE0-D3(BJ)": 49.3, "r²SCAN-D4": 30.7, "LC-ωPBE-D3(BJ)": 84.8, "ωB97M-V in C-PCM": 61.1}}, "other_minima": [{"point": "intermediate 3", "what": "an adduct", "molecules": "GeSiH₄O₂F₃⁻ + 3 H₂O", "free_energy_at_25_C_kJ_per_mol": {"ωB97M-V": 20.4, "PBE0-D3(BJ)": 24.7, "r²SCAN-D4": 15.7, "LC-ωPBE-D3(BJ)": 25.1, "ωB97M-V in C-PCM": 11.4}, "energy_without_thermal_terms_by_ωB97M-V_kJ_per_mol": -53.3, "centre": "Si2", "centre's_charge": 1.68, "centre's_neighbours": [{"atoms": "Si2–Ge5", "group": "GeH₃, which leaves", "length_ang": 2.388, "bond_order": 0.89, "charge": 0.14}, {"atoms": "Si2–F1", "group": "F", "length_ang": 1.638, "bond_order": 0.59, "charge": -0.6, "hydrogen_bonds_accepted": 0, "angle_from_the_leaving_atom": 123}, {"atoms": "Si2–F3", "group": "F", "length_ang": 1.681, "bond_order": 0.54, "charge": -0.63, "hydrogen_bonds_accepted": 0, "angle_from_the_leaving_atom": 94}, {"atoms": "Si2–F4", "group": "F", "length_ang": 1.631, "bond_order": 0.61, "charge": -0.6, "hydrogen_bonds_accepted": 0, "angle_from_the_leaving_atom": 122}, {"atoms": "Si2–O7", "group": "OH(O)", "length_ang": 1.931, "bond_order": 0.37, "charge": -0.42, "hydrogen_bonds_accepted": 0, "angle_from_the_leaving_atom": 91}]}, {"point": "intermediate 4", "what": "an adduct", "molecules": "GeSiH₄OF₃⁻ + H₂O₂ + 2 H₂O", "free_energy_at_25_C_kJ_per_mol": {"ωB97M-V": -49.9, "PBE0-D3(BJ)": -45.6, "r²SCAN-D4": -49.7, "LC-ωPBE-D3(BJ)": -46.2, "ωB97M-V in C-PCM": -61.1}, "energy_without_thermal_terms_by_ωB97M-V_kJ_per_mol": -132.6, "centre": "Si2", "centre's_charge": 1.68, "centre's_neighbours": [{"atoms": "Si2–Ge5", "group": "GeH₃, which leaves", "length_ang": 2.392, "bond_order": 0.86, "charge": 0.1}, {"atoms": "Si2–F1", "group": "F", "length_ang": 1.776, "bond_order": 0.43, "charge": -0.63, "hydrogen_bonds_accepted": 1, "angle_from_the_leaving_atom": 87}, {"atoms": "Si2–F3", "group": "F", "length_ang": 1.707, "bond_order": 0.49, "charge": -0.66, "hydrogen_bonds_accepted": 0, "angle_from_the_leaving_atom": 93}, {"atoms": "Si2–F4", "group": "F", "length_ang": 1.649, "bond_order": 0.59, "charge": -0.6, "hydrogen_bonds_accepted": 0, "angle_from_the_leaving_atom": 122}, {"atoms": "Si2–O9", "group": "OH", "length_ang": 1.673, "bond_order": 0.7, "charge": -0.89, "hydrogen_bonds_accepted": 1, "angle_from_the_leaving_atom": 122}]}], "ways_into_side_wells": [{"from": "intermediate 2", "to": "intermediate 4", "point": "saddle 4", "what": "Between the two ends of its descents, Si2–O6 breaks, H15 moves from O8 to O10, H17 moves from O9 to O8 and H19 moves from O10 to O6.", "unstable_mode_per_cm": "632i", "that_mode_mostly_changes": ["O8–H15", "O10–H15"], "free_energy_at_25_C_kJ_per_mol": {"ωB97M-V": 8.0, "PBE0-D3(BJ)": 9.1, "r²SCAN-D4": -9.7, "LC-ωPBE-D3(BJ)": 11.4, "ωB97M-V in C-PCM": 0.7}, "energy_without_thermal_terms_by_ωB97M-V_kJ_per_mol": -64.9, "centre": "Si2", "centre's_charge": 1.68, "centre's_neighbours": [{"atoms": "Si2–Ge5", "group": "GeH₃, which leaves", "length_ang": 2.46, "bond_order": 0.74, "charge": 0.02}, {"atoms": "Si2–F1", "group": "F", "length_ang": 1.727, "bond_order": 0.48, "charge": -0.66, "hydrogen_bonds_accepted": 0, "angle_from_the_leaving_atom": 90}, {"atoms": "Si2–F3", "group": "F", "length_ang": 1.726, "bond_order": 0.48, "charge": -0.62, "hydrogen_bonds_accepted": 1, "angle_from_the_leaving_atom": 175}, {"atoms": "Si2–F4", "group": "F", "length_ang": 1.712, "bond_order": 0.49, "charge": -0.65, "hydrogen_bonds_accepted": 0, "angle_from_the_leaving_atom": 94}, {"atoms": "Si2–O6", "group": "O(O)", "length_ang": 1.871, "bond_order": 0.46, "charge": -0.52, "hydrogen_bonds_accepted": 1, "angle_from_the_leaving_atom": 85}, {"atoms": "Si2–O9", "group": "OH", "length_ang": 1.788, "bond_order": 0.53, "charge": -0.87, "hydrogen_bonds_accepted": 1, "angle_from_the_leaving_atom": 92}], "other_changing_bonds": [{"atoms": "O6–H19", "length_ang": 1.481, "bond_order": 0.21}, {"atoms": "O8–H15", "length_ang": 1.241, "bond_order": 0.39}, {"atoms": "O8–H17", "length_ang": 1.042, "bond_order": 0.63}, {"atoms": "O9–H17", "length_ang": 1.48, "bond_order": 0.21}, {"atoms": "O10–H15", "length_ang": 1.178, "bond_order": 0.45}, {"atoms": "O10–H19", "length_ang": 1.044, "bond_order": 0.63}]}, {"from": "the reactants' complex", "to": "intermediate 3", "point": "held point 2", "what": "No lower saddle was found for this part, in which Si2–O7 forms. In its place this is the structure relaxed with Si2–O6 held apart, from which DFT falls to this part's other end when it's let go. But that descent doesn't close the held bond, and stops with those atoms still 2.95 Å apart.", "force_left_on_that_bond_eV_per_ang": 0.05, "free_energy_at_25_C_kJ_per_mol": {"ωB97M-V": 31.0, "PBE0-D3(BJ)": 34.8, "r²SCAN-D4": 30.4, "LC-ωPBE-D3(BJ)": 35.1, "ωB97M-V in C-PCM": 33.4}, "energy_without_thermal_terms_by_ωB97M-V_kJ_per_mol": -28.2, "note": "By ωB97M-V, with the thermal terms, it lies under a neighbouring minimum, and so is no barrier from that side.", "centre": "Si2", "centre's_charge": 1.68, "centre's_neighbours": [{"atoms": "Si2–Ge5", "group": "GeH₃, which leaves", "length_ang": 2.372, "bond_order": 0.93, "charge": 0.2}, {"atoms": "Si2–F1", "group": "F", "length_ang": 1.608, "bond_order": 0.64, "charge": -0.58, "hydrogen_bonds_accepted": 0, "angle_from_the_leaving_atom": 117}, {"atoms": "Si2–F3", "group": "F", "length_ang": 1.605, "bond_order": 0.64, "charge": -0.58, "hydrogen_bonds_accepted": 0, "angle_from_the_leaving_atom": 119}, {"atoms": "Si2–F4", "group": "F", "length_ang": 1.622, "bond_order": 0.61, "charge": -0.59, "hydrogen_bonds_accepted": 0, "angle_from_the_leaving_atom": 108}, {"atoms": "Si2–O6", "group": "O(O)", "length_ang": 3.768, "bond_order": 0, "charge": -0.55, "hydrogen_bonds_accepted": 3, "angle_from_the_leaving_atom": 69}]}], "net_reaction": {"about": "That bond's reaction with the neutral reagent, between separate molecules in the continuum with no explicit water, each at 1 mol/L but for water, which is pure. The path's own products may differ from these, as by taking up water. Against eight measured equilibria, ωB97M-V's net reactions are 28 kJ/mol (109%) too favourable for the four in which HF replaces a borate's OH, and 6 (47%) off on average for the rest.", "smiles": "F[Si](F)(F)[GeH3] + OO >> F[Si](F)(F)[O][GeH3] + O", "free_energy_at_25_C_kJ_per_mol": {"ωB97M-V": -467.9, "PBE0-D3(BJ)": -449.4, "r²SCAN-D4": -462.0, "LC-ωPBE-D3(BJ)": -461.7, "CCSD(T)": -478.6, "ωB97M-V in C-PCM": -467.4}, "energy_without_thermal_terms_by_ωB97M-V_kJ_per_mol": -483.6}, "other_saddles_or_held_points": {"about": "These are the structures' own B3LYP-D4 energies, with no thermal terms, above the reactants' complex. None is on the paths above.", "list": [{"between": ["intermediate 4", "an adduct"], "is_a_saddle": true, "energy_kJ_per_mol": -0.8, "changing_bonds_ang": ["Si–O 2.01", "O–H 1.29", "O–H 1.12", "O–H 1.33", "O–H 1.14"]}, {"between": ["intermediate 3", "intermediate 1"], "is_a_saddle": true, "energy_kJ_per_mol": 0.9, "changing_bonds_ang": ["O–H 1.36", "O–H 1.48", "O–H 1.04", "O–H 1.17", "O–H 1.10", "O–H 1.48", "O–H 1.25", "O–H 1.05"]}, {"between": ["intermediate 3", "an adduct"], "is_a_saddle": true, "energy_kJ_per_mol": 3.8, "changing_bonds_ang": ["Si–O 2.84"]}, {"between": ["the reactants' complex", "intermediate 4"], "is_a_saddle": false, "energy_kJ_per_mol": 7.4, "changing_bonds_ang": ["Si–O 3.37"]}]}, "starts_in_the_search": 7579, "doubts": ["Some of these results are doubtful; see the notes after them."], "series": ["Si–GeH₃, with F or GeH₃ on the centre, in which what changes is the number of GeH₃ groups on the centre", "Si–GeH₃, with H or F on the centre, in which what changes is the number of F groups on the centre", "Si–GeH₃, with OH or F on the centre, in which what changes is the number of F groups on the centre", "MF₃–M′H₃, in which what changes is the elements M and M′", "SiF₃–GeH₃ with each etchant"], "structures_ang": {"the separate cluster": ["F -0.537 0.198 -2.225", "Si 0.325 -0.375 -0.998", "F 0.239 -1.971 -1.153", "F 1.845 -0.012 -1.363", "Ge -0.368 0.425 1.128", "H -0.158 1.944 1.137", "H 0.503 -0.270 2.182", "H -1.849 0.060 1.293"], "the reactants' complex": ["F 2.700 0.122 2.513", "Si 1.652 0.113 1.267", "F 0.356 -0.491 2.002", "F 1.442 1.701 1.084", "Ge 2.708 -1.151 -0.444", "O -1.425 0.337 -0.338", "O -0.012 0.111 -0.621", "O -1.512 2.555 1.102", "O -2.109 -1.951 0.801", "O -2.622 -0.069 -2.658", "H 4.170 -1.393 -0.034", "H 1.965 -2.488 -0.575", "H 2.648 -0.368 -1.762", "H 0.205 0.806 -1.266", "H -0.592 2.703 1.364", "H -1.478 1.710 0.559", "H -1.480 -2.056 1.529", "H -1.846 -1.078 0.377", "H -2.163 0.108 -1.779", "H -2.607 0.781 -3.120"], "held point 1": ["F 0.617 -2.226 0.928", "Si 1.481 -1.012 1.533", "F 2.636 -1.759 2.367", "F 0.540 -0.366 2.664", "Ge 2.381 0.539 -0.024", "O -1.132 -0.057 -0.363", "O -2.043 -1.105 0.100", "O -1.360 1.807 1.480", "O -2.660 1.352 -2.008", "O 0.003 -1.254 -2.431", "H 3.604 1.173 0.656", "H 2.805 -0.258 -1.264", "H 1.323 1.591 -0.359", "H -1.430 -1.775 0.447", "H -1.252 1.082 0.789", "H -0.818 1.512 2.225", "H -2.092 0.818 -1.372", "H -3.175 1.942 -1.440", "H 0.961 -1.222 -2.293", "H -0.388 -0.783 -1.633"], "intermediate 1": ["F -2.605 2.101 0.291", "Si -1.610 1.160 -0.616", "F -2.135 -0.406 -0.538", "F -2.583 1.410 -1.996", "Ge 0.258 1.986 -1.895", "O -1.009 0.402 1.960", "O -0.460 0.925 0.708", "O 1.629 -2.675 0.605", "O -0.975 -2.247 1.353", "O 2.106 -0.004 0.775", "H -0.128 3.327 -2.563", "H 1.577 2.225 -1.130", "H 0.574 1.003 -3.047", "H -0.967 -0.583 1.811", "H 1.896 -1.721 0.655", "H 2.149 -3.121 1.290", "H -1.437 -2.072 0.517", "H -0.048 -2.470 1.085", "H 1.190 0.365 0.711", "H 2.578 0.393 0.027"], "saddle 1": ["F -0.275 1.100 -2.464", "Si -1.403 0.653 -1.363", "F -2.797 1.452 -1.682", "F -1.854 -0.695 -2.196", "Ge -0.625 2.422 0.281", "O -1.109 -1.743 0.267", "O -1.027 -0.072 0.086", "O 2.350 -0.422 0.645", "O 0.537 -1.509 2.423", "O 1.198 -2.055 -1.268", "H 0.871 2.297 0.667", "H -0.766 3.801 -0.433", "H -1.422 2.539 1.602", "H -0.371 -1.964 -0.353", "H 2.066 0.494 0.500", "H 1.748 -0.754 1.357", "H -0.146 -1.625 1.711", "H 0.155 -0.864 3.037", "H 1.684 -1.427 -0.679", "H 1.183 -1.627 -2.137"], "the products' complex": ["F 0.258 1.565 3.060", "Si 0.356 0.529 1.784", "F 2.056 0.830 1.733", "F -1.308 0.229 1.932", "Ge 1.401 1.564 -0.988", "O -0.519 -2.885 0.195", "O 0.140 1.140 0.259", "O -2.200 0.756 -1.037", "O -0.909 -1.405 -2.167", "O 0.644 -1.103 2.056", "H 2.181 2.790 -0.495", "H 2.296 0.334 -1.202", "H 0.560 1.881 -2.233", "H -1.414 0.934 -0.459", "H -2.891 0.446 -0.433", "H -1.416 -0.628 -1.825", "H -0.066 -1.032 -2.469", "H -0.623 -2.358 -0.628", "H 1.587 -1.326 2.071", "H -0.133 -2.262 0.846"], "saddle 2": ["F -2.747 0.628 0.832", "Si -1.217 1.264 0.502", "F -1.350 2.573 1.500", "F -1.822 1.946 -0.895", "Ge -0.245 -0.482 1.871", "O 0.431 1.542 -0.071", "O 0.681 2.719 -0.916", "O 2.370 -0.122 -1.040", "O -1.324 -0.800 -1.340", "O 0.913 -2.424 -1.114", "H 1.280 -0.714 1.767", "H -0.912 -1.859 1.636", "H -0.514 -0.144 3.364", "H -0.076 2.693 -1.532", "H 3.091 -0.120 -0.392", "H 1.678 0.466 -0.650", "H -0.578 -1.437 -1.237", "H -2.100 -1.275 -1.007", "H 1.527 -1.649 -1.055", "H 0.914 -2.806 -0.223"], "intermediate 2": ["F -2.748 0.471 0.789", "Si -1.214 1.035 0.331", "F -1.263 2.334 1.419", "F -1.912 1.992 -0.890", "Ge -0.111 -0.438 1.944", "O 0.421 1.379 -0.293", "O 0.574 2.278 -1.452", "O 2.556 -0.230 -0.695", "O -1.319 -0.428 -1.055", "O 0.702 -2.085 -1.383", "H 1.379 -0.139 2.277", "H -0.128 -1.953 1.592", "H -0.825 -0.364 3.327", "H -0.359 2.482 -1.667", "H 2.974 -0.419 0.159", "H 1.812 0.390 -0.481", "H -0.546 -1.071 -1.152", "H -2.119 -0.969 -0.955", "H 1.469 -1.507 -1.129", "H 0.658 -2.759 -0.686"], "saddle 3": ["F -0.590 2.937 0.980", "Si -0.910 1.316 0.626", "F -1.904 1.711 -0.657", "F -2.125 1.256 1.779", "Ge 0.914 0.501 2.183", "O 0.511 0.989 -0.266", "O 0.475 1.287 -1.935", "O 1.132 -1.207 -2.651", "O -1.486 -0.574 0.295", "O 0.277 -2.382 -0.375", "H 2.116 1.471 2.331", "H 1.522 -0.900 1.919", "H 0.289 0.405 3.611", "H -0.476 1.479 -2.032", "H 0.850 -0.270 -2.452", "H 0.614 -1.473 -3.426", "H -2.066 -0.948 0.977", "H -0.787 -1.271 0.068", "H 1.013 -2.315 0.254", "H 0.631 -2.011 -1.228"], "intermediate 3": ["F -1.860 -2.151 -0.425", "Si -1.187 -0.998 -1.373", "F -1.600 -1.817 -2.782", "F -2.201 0.235 -1.710", "Ge 1.143 -0.910 -1.888", "O -0.071 1.088 0.107", "O -0.892 -0.101 0.311", "O 1.851 0.942 1.912", "O 0.437 -1.370 2.150", "O -1.736 3.055 0.661", "H 1.508 -2.122 -2.779", "H 1.495 0.357 -2.693", "H 2.038 -0.966 -0.637", "H -0.405 -0.661 1.011", "H 1.128 1.071 1.221", "H 1.657 1.587 2.609", "H 0.932 -2.123 1.789", "H 1.101 -0.640 2.241", "H -1.110 2.300 0.431", "H -2.228 3.225 -0.156"], "intermediate 4": ["F -0.616 -1.998 0.504", "Si -1.529 -0.524 0.885", "F -2.472 0.845 1.275", "F -2.491 -1.457 1.844", "Ge -1.932 -0.296 -1.462", "O 2.024 -2.215 0.186", "O 2.287 -0.954 0.836", "O 2.104 0.823 -1.151", "O -0.196 0.163 1.626", "O 0.544 2.501 0.365", "H -2.769 -1.475 -2.017", "H -0.600 -0.317 -2.252", "H -2.670 1.001 -1.869", "H 2.286 -0.307 0.068", "H 1.565 1.503 -0.672", "H 1.039 -2.266 0.243", "H 0.242 1.757 0.939", "H 0.650 -0.320 1.506", "H 1.493 0.445 -1.804", "H 1.040 3.092 0.950"], "saddle 4": ["F -0.053 2.828 0.807", "Si -0.724 1.251 0.593", "F -1.969 1.952 -0.375", "F -1.639 1.481 2.022", "Ge 1.192 0.274 1.788", "O 0.331 1.062 -0.940", "O -0.279 1.425 -2.231", "O -0.325 -2.452 -0.428", "O -1.478 -0.353 0.350", "O 1.355 -1.156 -1.570", "H 2.603 0.446 1.145", "H 1.129 -1.256 2.095", "H 1.378 0.911 3.202", "H -1.152 1.758 -1.936", "H 0.582 -1.875 -1.047", "H 0.058 -2.897 0.345", "H -0.845 -1.625 -0.064", "H -2.413 -0.303 0.104", "H 0.971 -0.216 -1.325", "H 1.281 -1.256 -2.534"], "held point 2": ["F -2.554 -0.612 1.725", "Si -1.988 -1.418 0.454", "F -2.409 -0.601 -0.862", "F -3.018 -2.669 0.388", "Ge 0.215 -2.283 0.615", "O 0.545 1.291 -0.212", "O -0.551 0.835 0.639", "O 0.299 0.252 -2.627", "O 2.754 0.644 1.089", "O 0.025 3.832 -0.628", "H 0.120 -3.817 0.663", "H 0.844 -1.749 1.908", "H 1.022 -1.840 -0.609", "H -0.197 0.947 1.537", "H 0.366 0.607 -1.689", "H 0.429 -0.702 -2.533", "H 1.916 0.870 0.581", "H 2.644 -0.287 1.333", "H -0.677 3.848 -1.295", "H 0.213 2.852 -0.476"]}, "notes_on_the_results": {"doubts": ["Another path's highest level is nearly as low, and its barrier differs by over 10 kJ/mol. Which of the two is taken is uncertain."]}, "run_times": ["search by a learned potential (OrbMol-v2) plus a model of solvation, 3 runs (12 to 20 atoms): 128 to 1,117 s each on 16 vCPUs (AMD EPYC).", "convergence of saddles, with the descents to their ends, by B3LYP-D4 in C-PCM water, in PySCF, 14 runs (20 atoms): 300 to 936 s each on 8 vCPUs (AMD EPYC, Intel Xeon).", "relaxation of the lowest candidates by B3LYP-D4 in C-PCM water, in PySCF, 6 runs (20 atoms): 263 to 425 s each on 8 vCPUs (AMD EPYC, Intel Xeon).", "vibrations by B3LYP-D4 in C-PCM water, in PySCF, 12 runs (20 atoms): 353 to 540 s each on 16 vCPUs (AMD EPYC).", "def2-TZVPD single points in PySCF, in four functionals in SMD water, and in ωB97M-V also in C-PCM and a vacuum, 25 runs (3 to 20 atoms): 18 to 783 s each on 4 vCPUs (AMD EPYC, Intel Xeon).", "search by a learned potential (OrbMol-v2) plus a model of solvation, 4 runs (3 to 9 atoms): 10 to 144 s each on 4 vCPUs (AMD EPYC).", "relaxation of the lowest candidates by B3LYP-D4 in C-PCM water, in PySCF, 6 runs (3 to 12 atoms): 17 to 270 s each on 4 vCPUs (AMD EPYC).", "vibrations by B3LYP-D4 in C-PCM water, in PySCF, 6 runs (3 to 12 atoms): 7 to 170 s each on 4 vCPUs (AMD EPYC).", "search by a learned potential (OrbMol-v2) plus a model of solvation, with no result as it stopped with an error: 42 s on 16 vCPUs (Intel Xeon)."]}